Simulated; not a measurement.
{"formula": "RbBO2", "space_group": "R-3c", "property": "relaxed structure and formation energy", "method": {"name": "r²SCAN", "program": "our DFT code", "known_error": "On oxides and halides in our tests, it missed measured formation enthalpies by 0.07 eV per atom and volumes by 1% on average. Its competing phases and elements may have used one too. Put on one zero, their energies agreed within 0.13 meV per atom in nine of ten, but about one magnetic run in fifty ended in another state."}, "notes": ["A learned potential took the relaxation's first steps, and DFT finished it. No distortion of lower symmetry was looked for, except any that an order of spins or orbitals brings, so the crystal may be unstable against one.", "The hull is built from a list of measured and predicted phases of these elements, in the same method. Most of those were relaxed by a learned potential and then loosely by DFT, which in a few left the potential's cell as it was.", "A label such as O1 counts that element's sites, in the structure's order.", "The formation energy is relative to bcc Rb, α-rhombohedral B and O₂ molecules.", "The gap in r²SCAN is typically 20 to 30% too narrow, by our tests."], "values": {"formation_energy_eV_per_atom": -2.44, "energy_above_hull_meV_per_atom": 0, "cohesive_energy_eV_per_atom": 5.6, "band_gap_eV": 4.56, "gap_is_direct": true, "least_direct_gap_eV": 4.56, "density_g_per_cm3": 3.3, "volume_Å3_per_atom": 16.12, "magnetic_order": "none", "dimensions_of_bonding": 3, "is_polar": false, "nearest_neighbours_Å": {"B–O": 1.32, "Rb–O": 2.9}, "neighbours": {"Rb": "7 O at 2.90 to 3.02 Å", "B": "3 O (1 at 1.32 and 2 at 1.41 Å)", "O1": "1 B at 1.32 Å and 5 Rb (2 at 2.90, 2 at 2.99 and 1 at 3.02 Å)", "O2": "2 B at 1.41 Å (125° apart) and 2 Rb at 2.91 Å"}, "shortest_distances_of_other_pairs_Å": {"Rb–B": 3.24, "Rb–Rb": 3.52}, "lowest_mixture_of_other_formulas": [{"formula": "Rb2B4O7", "space_group": "P-1", "share_of_atoms": 0.542, "formation_energy_eV_per_atom": -2.558, "structure_is_from": "the Materials Project"}, {"formula": "Rb4B2O5", "space_group": "C2/c", "share_of_atoms": 0.458, "formation_energy_eV_per_atom": -2.189, "structure_is_by_analogy": true}], "energy_above_that_mixture_meV_per_atom": -51}, "measured": ["Measured at an unlisted temperature: a = 13.157 Å and c = 7.743 Å (Schmid and Schnick, Acta Crystallographica C, 2004; COD 2014187). The relaxed volume is the same. In the measured cell, the relaxed fractional coordinates put every atom within 0.01 Å of its measured place.", "The measured heat capacity is 18.52 J/(K·mol of atoms), at 298.15 K (quoted by the CRC Handbook of Chemistry and Physics, 2000).", "The measured standard entropy is 23.57 J/(K·mol of atoms), at 298.15 K (quoted by the CRC Handbook of Chemistry and Physics, 2000).", "Measured: formation enthalpy -971 kJ/mol (298 K).", "Measured: formation enthalpy -2.516 eV/atom (298 K).", "Measured: volume 16.12 Å³/atom (293 K, diffraction)."], "structure": {"cell": {"a": 13.178, "c": 7.719}, "sites": [["Rb", "18e", 0.4388, 0, 0.25], ["B", "18e", 0.1097, 0, 0.25], ["O", "18e", 0.2096, 0, 0.25], ["O", "18e", 0.8952, 0, 0.25]], "relaxed_in": "r²SCAN", "before_relaxation": {"source": "a measured one from the Crystallography Open Database", "space_group": "R-3c", "cell": {"a": 13.157, "c": 7.743}, "sites": [["Rb", "18e", 0.4382, 0, 0.25], ["B", "18e", 0.1092, 0, 0.25], ["O", "18e", 0.2091, 0, 0.25], ["O", "18e", 0.8954, 0, 0.25]]}}, "notes_on_the_results": {"notes": ["Through its 3 O, B shares corners with 2 B (B–O–B 125°). That count leaves out Rb.", "An estimate puts this formula's other structure higher. It rests on a stored DFT result in ABINIT's r²SCAN, shifted by a fit to the scale of our DFT code's r²SCAN. Only the shift depends on a structure that a learned potential relaxed. The nearest is in space group I4_1/amd, and is estimated to lie about 310 meV per atom higher.", "The relaxed crystal is itself among the listed phases, one from the Materials Project, and the Materials Project or the COD lists a sample in its space group.", "No moments survive from a start with parallel spins.", "The band gap is direct, at Γ."]}, "run_times": {"relaxation_and_ground_state": ["The learned potential PET-MAD, first guess at the structure, which DFT may not use (24 atoms): 9 s on 4 vCPUs (AMD EPYC).", "Our DFT code, r²SCAN single point, 2 runs (24 atoms): 15 s (5×5×5 k-mesh) and 16 s (3×3×3 k-mesh, spin-polarised) on 4 vCPUs (AMD EPYC).", "Our DFT code, r²SCAN relaxation (24 atoms, 3×3×3 k-mesh, 5 steps): 7 s on 16 vCPUs (AMD EPYC).", "Our DFT code, r²SCAN single point with band energies (24 atoms, 3×3×3 k-mesh, bands at 44 k-points): 8 s on 16 vCPUs (AMD EPYC).", "Our DFT code, r²SCAN single point with band energies (24 atoms, 3×3×3 k-mesh, bands at 3 k-points): 9 s on 4 vCPUs (AMD EPYC).", "Together these used 7.3 vCPU-minutes."]}}